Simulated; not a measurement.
{"formula": "MgPd2Si", "space_group": "Cmcm", "property": "electric field gradients and quadrupole couplings", "method": {"name": "r²SCAN", "program": "our DFT code", "known_error": "In our tests on 74 crystals, 83 quadrupole couplings of various elements lay typically 10% from the measured ones, and within 25% four times in five, though small ones can be far off."}, "notes": ["The gradients are for atoms at rest. Vzz is the tensor's principal value of largest size. A coupling is the size of eQVzz/h, for the isotope's tabulated quadrupole moment Q (Stone, IAEA, INDC(NDS)-0833, 2021).", "The gradient at Pd is what is left of large parts that cancel. In our repeats of gradients over 0.3 × 10²¹ V/m² that passed our other checks, our DFT code's and VASP's sizes differed by over a quarter at 3 of 36 sites of Pd and 12 of 55 of Pt."], "caution": "Some of these results are doubtful; see the notes after them.", "values": {"sites": {"Mg": {"Vzz_1e21_V_per_m2": 0.83, "asymmetry": 0.34, "Vzz_axis": "along b (towards a neighbouring Si)", "isotope": "25Mg", "quadrupole_coupling_size_MHz": 3.98, "highest_NQR_line_MHz": 1.17}, "Pd": {"Vzz_1e21_V_per_m2": 3.98, "asymmetry": 0.16, "isotope": "105Pd", "quadrupole_coupling_size_MHz": 63.6, "highest_NQR_line_MHz": 19.0}, "Si": {"Vzz_1e21_V_per_m2": -2.52, "asymmetry": 0.73}}}, "structure": {"cell": {"a": 3.239, "b": 10.568, "c": 7.139}, "sites": [["Mg", "4c", 0, 0.0286, 0.25], ["Pd", "8f", 0, 0.3609, 0.0435], ["Si", "4c", 0, 0.7575, 0.25]], "relaxed_in": "r²SCAN", "starting_structure": "a calculated one from the Open Quantum Materials Database"}, "ground_state": {"method": "r²SCAN", "program": "our DFT code", "energy_above_hull_meV_per_atom": 0, "magnetic_order": "none"}, "notes_on_the_results": {"notes": ["At Pd and Si, a coarser mesh of k-points may change the gradient by up to a quarter, or by 0.04 × 10²¹ V/m² where it is small."]}, "run_times": {"this_property": ["Our DFT code, r²SCAN single point with electric field gradients, 2 runs (8 atoms): 10 s (1,600 k-points) and 21 s (3,456 k-points) on 16 vCPUs (AMD EPYC)."]}}